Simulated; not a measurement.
{"formula": "KHo(SO4)2·H2O", "space_group": "P2_1/c", "property": "band gap", "method": {"name": "HSE06, without phonons or spin–orbit coupling", "program": "our DFT code"}, "notes": ["Real 4f levels can lie within the gap, and absorb light below it.", "The remaining notes are on the crystal's structure and ground state.", "Ho is calculated as trivalent, with its 4f electrons held in the core, so their moment and levels are left out. Its PAW file is pslibrary's, regenerated with an added f projector that was set by agreement with VASP."], "structure": {"cell": {"a": 10.064, "b": 8.189, "c": 10.259, "beta": 119.15}, "sites": [["K", "4e", 0.2074, 0.1659, 0.1849], ["Ho", "4e", 0.2543, 0.641, 0.0399], ["H", "4e", 0.3202, 0.5172, 0.4777], ["H", "4e", 0.44, 0.5581, 0.6387], ["S", "4e", 0.0534, 0.6348, 0.1828], ["S", "4e", 0.4935, 0.2062, 0.5961], ["O", "4e", 0.0627, 0.7407, 0.5813], ["O", "4e", 0.084, 0.7093, 0.3251], ["O", "4e", 0.1014, 0.0638, 0.3861], ["O", "4e", 0.167, 0.5089, 0.202], ["O", "4e", 0.3355, 0.5821, 0.5634], ["O", "4e", 0.3764, 0.6178, 0.9024], ["O", "4e", 0.4002, 0.091, 0.629], ["O", "4e", 0.4022, 0.2102, 0.9546], ["O", "4e", 0.4441, 0.6745, 0.279]], "relaxed_in": "r²SCAN", "starting_structure": "a measured one from the Crystallography Open Database"}, "values": {"band_gap_eV": 7.63, "gap_type": "direct", "valence_top_at": "Γ", "conduction_bottom_at": "Γ", "least_direct_gap_eV": 7.63}, "ground_state": {"method": "r²SCAN", "program": "our DFT code", "energy_above_hull_meV_per_atom": 0, "band_gap_eV": 6.48, "magnetic_order_without_4f_moments": "none"}, "notes_on_the_results": {"on_the_method": {"known_error": "In our tests on 19 crystals other than halides to which it gave over 6 eV, HSE06 missed the measured gap, mostly an edge of absorption, by 0.65 eV on average, and was usually too narrow."}}, "run_times": {"this_property": ["Our DFT code, HSE06 single point with band energies (60 atoms, 8 k-points, bands at 4 k-points): 5.3 min on 32 vCPUs (AMD EPYC)."]}}